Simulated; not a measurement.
{"formula": "RbNd(CO3)2", "space_group": "C2/c", "property": "refractive index and optical absorption", "method": {"name": "r²SCAN by independent particles, moved to HSE06's gap, without excitons, local fields, phonons or spin–orbit coupling", "program": "our DFT code", "known_error": "We have no test with 4f electrons held in the core, and in our tests on 54 other crystals with direct gaps over 1.2 eV, it missed the refractive index measured below the gap by 3% on average."}, "notes": ["Local fields, which are strong in a molecule or a molecular ion, would lower the index most along its bonds, and can halve the birefringence, though they hardly changed a carbonate's. The 4f electrons of Nd are held in the core, so every transition from or to them is missing, and the real crystal can absorb light below these onsets.", "The onsets share the error of HSE06's gap. In our tests on 19 crystals other than halides to which it gave over 6 eV, HSE06 missed the measured gap, mostly an edge of absorption, by 0.65 eV on average, and was usually too narrow.", "Coordinates of k are in the reciprocal axes of the conventional cell.", "The remaining notes are on the crystal's structure and ground state.", "Nd is calculated as trivalent, with its 4f electrons held in the core, so their moment and levels are left out. Its PAW file is pslibrary's, regenerated with an added f projector that was set by agreement with VASP.", "The gap in r²SCAN is usually too narrow, but the 4f levels that are left out, above all Pr's and Tb's, can really lie inside a wide gap, and make the real one narrower still."], "structure": {"cell": {"a": 8.856, "b": 9.737, "c": 7.214, "beta": 111.36}, "sites": [["Rb", "4e", 0, 0.1195, 0.25], ["Nd", "4e", 0, 0.6003, 0.25], ["C", "8f", 0.2295, 0.3804, 0.2571], ["O", "8f", 0.0889, 0.3843, 0.1109], ["O", "8f", 0.1741, 0.2195, 0.7237], ["O", "8f", 0.2375, 0.0197, 0.6186]], "relaxed_in": "r²SCAN", "starting_structure": "a calculated one from the Alexandria database"}, "values": {"refractive_index_at_long_wavelengths": 1.64, "electronic_permittivity": 2.69, "refractive_index_at_589_nm": 1.66, "refractive_index_at_589_nm_by_polarisation": {"at 22° from c": 1.58, "along b": 1.69, "at 43° from a": 1.7}, "birefringence_at_long_wavelengths": 0.114, "birefringence_at_589_nm": 0.119, "abbe_number": 58, "onset_of_direct_absorption_at_1_per_μm_eV": 6.76, "onset_above_band_gap_eV": 0.74, "onset_of_direct_absorption_at_10_per_μm_eV": 7.43, "direct_absorption_at_589_nm_per_μm": 0, "efficiency_of_an_ideal_solar_cell_0.5_μm_thick_by_direct_absorption_percent": 0.0}, "ground_state": {"method": "r²SCAN", "program": "our DFT code", "energy_above_hull_meV_per_atom": 0, "magnetic_order_without_4f_moments": "none"}, "notes_on_the_results": {"notes": ["Every transition is moved up by 1.25 eV, which makes the least direct gap 6.02 eV, as in HSE06. That is also its band gap.", "The transition across r²SCAN's least direct gap, at the zone-boundary point k = (0, 1, 0), is forbidden or nearly so: its Kane energy 2|p|²/m is under 0.01 eV. The first transition at that point whose mean Kane energy is 1 eV or more lies 1.35 eV higher.", "Direct absorption that is under 1 per μm, but can still matter in a thick piece, begins at the least direct gap of 6.02 eV.", "Some polarisation reaches 1 per μm at 6.67 eV, and at 6.94 eV all of them do, a spread of 0.27 eV. The first polarisation lies at 35° from a and the last at 17° from c, 87° apart.", "Up to 13 eV, the mean ε₂, smoothed by 0.1 eV, has peaks of 3.1 at 8.1 eV, 3.7 at 8.9 eV and 1.9 at 11.8 eV."]}, "run_times": {"this_property": ["Our DFT code, HSE06 single point with band energies (20 atoms, 18 k-points, bands at 4 k-points): 66 s on 16 vCPUs (Intel Xeon).", "Our DFT code, r²SCAN single point with independent-particle optics (20 atoms, 63 k-points, 136 bands, k·p interpolation between the k-points): 1.7 min on 4 vCPUs (Intel Xeon).", "Our DFT code, r²SCAN single point with independent-particle optics (20 atoms, 63 k-points, 1 k-point for the optics, 49 empty bands): 54 s on 4 vCPUs (Intel Xeon).", "Together these used 28 vCPU-minutes."]}}